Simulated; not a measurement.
{"formula": "As2TeSe2", "space_group": "C2/m", "property": "point defect", "of": {"defect": "N on Te's site"}, "method": {"name": "r²SCAN+rVV10 supercell at one k-point, searched from several starting structures in PBEsol, corrected for its size, and set against HSE06's band edges, with the energies from a larger supercell of 100 atoms at four k-points", "program": "VASP 6.6.1, with our DFT code for the band edges and the permittivity, and pydefect 0.10.1 for the correction", "known_error": "Twenty-four acceptors' levels were 0.26 eV from measured ones on average, and mostly too deep; formation energies were 0.5 eV off for Schottky and Frenkel pairs, nearly all in halides, and a like calculation of neutral oxygen vacancies was 0.8 eV off; those tests had no larger supercell, with which 21 acceptors' error fell from 0.22 to 0.16 eV."}, "notes": ["Charges from +1 to −1 were calculated, in a supercell of 50 atoms whose images lie 9.5 Å apart. There, at one mean-value k-point, away from Γ, VASP relaxed nine defect structures with PBEsol, and then, with r²SCAN+rVV10, the best at each charge that the defect held. A relaxation stops, often at its first step in the second functional, once it is predicted to gain under 4 meV more in the first or 8 meV in the second, and that gain is counted. One that runs out of steps may have up to 50 meV left. The size correction (after Kumagai and Oba) uses a static permittivity of 16 to 173 by axis.", "N₂ is taken as no richer than at 1000 K and 1 bar, and all else is at 0 K.", "Only the nearest neighbours are listed, so longer bonds may be left out.", "The remaining notes are on the crystal's structure and ground state.", "Without spin–orbit coupling, a narrow gap in r²SCAN+rVV10 of a compound of Sb, Te, Hg or Tl can be too wide as well as too narrow."], "caution": "Some of these results are doubtful; see the notes after them.", "values": {"host_band_gap_eV": 1.0, "stable_charges": null, "transition_levels": [{"charges": "0/-1", "above_valence_band_eV": null, "below_conduction_band_eV": null}], "formation_energy_with_fermi_level_at_valence_band_top_eV": {"0": null, "-1": 3.14}, "formation_energy_with_fermi_level_in_mid_gap_eV": 2.64, "growth_for_these_energies": {"favours_the_defect": "most", "chemical_potentials_from_elements_at_0_K_eV": {"N": -1.03, "Te": -0.01}, "in_equilibrium_with": ["elemental As", "N₂ gas at 1000 K and 1 bar", "solid As₂Te₃ from the Materials Project"]}}, "structure": {"cell": {"a": 14.327, "b": 3.842, "c": 9.507, "beta": 94.86}, "sites": [["As", "4i", 0.1178, 0, 0.4333], ["As", "4i", 0.2952, 0, 0.8632], ["Te", "4i", 0.4738, 0, 0.7213], ["Se", "4i", 0.1373, 0, 0.9653], ["Se", "4i", 0.2662, 0, 0.3298]], "relaxed_in": "r²SCAN+rVV10", "starting_structure": "a calculated one, made by putting other elements into a structure from the Materials Project or the Crystallography Open Database and relaxing it with the learned potential PET-OMat"}, "ground_state": {"method": "r²SCAN+rVV10", "program": "our DFT code", "energy_above_hull_meV_per_atom": 2, "magnetic_order": "none"}, "notes_on_the_results": {"notes": ["Aligned by the mean electrostatic potential, HSE06's valence-band top lies 0.13 eV below r²SCAN+rVV10's, and its conduction-band bottom 0.15 eV above r²SCAN+rVV10's, whose gap is 0.71 eV with the supercell's settings. These values leave out spin–orbit coupling, which narrows the ground state's gap by 0.06 eV. Unless it is said below, a deep level stays put while those edges move, so its depth changes by that edge's shift.", "With r²SCAN+rVV10, VASP also relaxed the states that the first supercell counted, and that come within 1 eV of being stable, in a larger supercell, of 100 atoms whose images lie 14.3 Å apart, and corrected them likewise. That changed their energies by +0.15 eV at 0 and +0.14 eV at −1. Those relaxations had one k-point, and the energies are from a last single point on a shifted 2×2×2 mesh, which is four k-points. In the first supercell the perfect crystal's atoms relaxed by 0.20 Å (root mean square) from the structure that gives its band edges, and in the larger by only 0.01 Å. So the first move is taken to be an artefact of that cell's one k-point, and those changes include undoing it. The search for the defect's site and structures, and for the charges that it holds, was made in the first cell, so a lower site or state may have been missed, and the bond lengths that are given here are rough. The results include those changes, while the structures and the energy of any state that wasn't run there are the first cell's. A still larger cell might move the formation energy by up to as much again, either way.", "Not every state passed its checks in the larger supercell: at a charge of +1, a carrier spread further into the band's own states there. So that cell gives no settled energy at a charge of +1. Any figure for that charge is only rough, and takes its change from the nearest states that passed, as +0.15 eV at +1. That leaves the list of stable charges and the level (0/−1) unsettled.", "At a charge of −1, it has 3 As at 1.88 to 2.08 Å, where Te had 3 As at 2.69 to 2.99 Å, and lies 1.1 Å off the site.", "These energies put the crystal 2 meV per atom above its competing phases of other formulas, which is within the functional's error, so it is taken as level with them, which narrows the chemical potentials' range or fixes them.", "At a charge of +1 at least one starting structure didn't settle, or rearranged the whole cell, and is left out.", "This method gives each carrier all of its band edge's move from r²SCAN to HSE06, or none of it, though a carrier may really take a part. Carriers in a wide orbital are given all of it, which raises the calculated state by 0.3 eV at a charge of +1, and may be too much. So the energy at a charge of +1 turns on that, and isn't settled.", "With two or more holes, this defect may have a lower structure than the search found, since the atoms around it can then bond or move in more ways than were tried. So the values that this is likeliest to change aren't given, and the others are for the structures that were found."]}, "run_times": {"this_property": ["Our DFT code, r²SCAN single point, 2 runs (10 atoms): 8 s (40 k-points) and 13 s (144 k-points) on 4 vCPUs (AMD EPYC).", "Our DFT code, r²SCAN single point with band energies (10 atoms, 108 k-points, bands at 158 k-points): 12 s on 16 vCPUs (AMD EPYC).", "Our DFT code, r²SCAN single point with band energies, 4 runs (10 atoms): from 11 s (108 k-points, bands at 11 k-points) to 17 s (80 k-points, bands at 4 k-points) on 4 vCPUs (AMD EPYC), summing to 56 s.", "Our DFT code, HSE06 single point with band energies (10 atoms, 60 k-points, bands at 8 k-points): 3.5 min on 16 vCPUs (AMD EPYC).", "Our DFT code, r²SCAN DFPT Γ-point phonons, permittivity and Born charges with their ground state (10 atoms, 108 k-points, further k-points of its own for the field's response): 2.0 min on 16 vCPUs (AMD EPYC).", "Our DFT code, r²SCAN DFPT Γ-point phonons with their ground state (10 atoms, 432 k-points): 2.4 min on 16 vCPUs (AMD EPYC).", "pydefect, finite-size charge corrections, 10 runs: 2 to 5 s each on 4 vCPUs (Intel Xeon), summing to 32 s.", "Its runs, timed or not, include those on the perfect crystal, and any on an element, but not those behind its hull of competing phases."]}}